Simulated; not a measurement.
{"formula": "MnCuAu2", "space_group": "Pmmn", "property": "plasma frequency and Fermi velocity", "method": {"name": "r²SCAN", "program": "The DFT code and BoltzTraP2 26.3.1", "known_error": "In our tests on 28 metals, its plasma frequencies missed the measured ones by 13% in the median and were mostly too high, most of all in the magnets Fe and FeSn, at 1.7 and 2.6 times the measured."}, "notes": ["BoltzTraP2 interpolated the bands from 5010 irreducible k-points. The sums over the Fermi surface are at 300 K, without spin–orbit coupling. The plasma frequency is Drude's, unscreened. All electrons are taken to have one mean free path λ, which isn't calculated. Correlations that make electrons heavier are left out.", "These are the figures of the magnetic order that is given, and can change much with that order.", "The remaining notes are on the crystal's structure and ground state.", "r²SCAN can give a metal moments that are too large, or that the real one lacks, and can choose the wrong order."], "structure": {"origin_choice": 2, "cell": {"a": 4.586, "b": 5.673, "c": 4.748}, "sites": [["Mn", "2a", 0.25, 0.25, 0.1755], ["Cu", "2b", 0.25, 0.75, 0.1807], ["Au", "4e", 0.25, 0.5006, 0.6887]], "relaxed_in": "r²SCAN", "starting_structure": "a calculated one from the Alexandria database"}, "values": {"plasma_frequency_eV": 7.16, "rms_fermi_velocity_1e5_m_per_s": 9.01, "resistivity_times_mean_free_path_1e-16_ohm_m2": 9.45, "lowest_plasma_frequency_eV": 6.73, "highest_plasma_frequency_eV": 7.63, "resistivity_times_mean_free_path_along_best_axis_1e-16_ohm_m2": 8.55, "resistivity_times_mean_free_path_along_worst_axis_1e-16_ohm_m2": 10.7, "spin_polarisation_of_current_percent": 35}, "ground_state": {"method": "r²SCAN", "program": "dft", "energy_above_hull_meV_per_atom": 28, "magnetic_order": "ferromagnetic"}, "notes_on_the_results": {"notes": ["The plasma frequency is 7.63 eV along a, 7.10 along b and 6.73 along c, with a root mean square of 7.16.", "The resistivity times λ is 8.55 × 10⁻¹⁶ Ω m² along a, 9.37 along b and 10.7 along c, with a harmonic mean of 9.45.", "The mean plasma frequency is 5.89 eV for the majority spin and 4.07 eV for the minority spin, which add in squares. In these sums the two spins have 0.14 and 0.23 states per eV and atom, with root-mean-square velocities of 12.0 and 6.51 × 10⁵ m/s. With one relaxation time, the current's spin polarisation is 35%, in favour of the majority spin."]}, "run_times": {"this_property": ["r²SCAN single point with band energies, 24 runs (8 atoms, 864 k-points, spin-polarised): from 24 s (bands at 376 k-points) to 39 s (bands at 456 k-points) on 16 vCPUs (AMD EPYC), summing to 13 min.", "BoltzTraP2, band interpolation and Boltzmann transport, 4 runs (8 atoms, 11 bands): from 15 s (112 irreducible k-points) to 38 s (1,881 irreducible k-points) on 4 vCPUs (AMD EPYC), summing to 90 s.", "BoltzTraP2, band interpolation and Boltzmann transport (8 atoms, 11 bands, 5,010 irreducible k-points): 93 s on 32 vCPUs (AMD EPYC).", "Together these used 4.3 vCPU-hours."]}}